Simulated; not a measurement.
{"formula": "Hf2ZrCo", "space_group": "Cmcm", "property": "magnetocrystalline anisotropy and orbital moments", "method": {"name": "r²SCAN with spin–orbit coupling, in the projected form, by second variation, summed by tetrahedra", "program": "dft", "known_error": "On 20 ferromagnetic metals in our tests, given their measured structures and orders, it had the measured easy direction for 16 and the anisotropy constant within a factor of two for 10, but another order can reverse its sign. r²SCAN has no unique form for spins that can tilt. On 60 random magnets with small cells, in the DFT code but with smearing, older PAW data and coarser k-meshes, the spin–orbit part in its multicollinear form, which we trust less, differed from the projected form's by a median of 21%, and had the other sign for 6. In the projected form, second variation came within 10% of self-consistent runs for 56 of the 58 of those that had both."}, "notes": ["With so heavy an element, second variation can be a third off a self-consistent result.", "The anisotropy is for 0 K, and includes the dipolar energy. We haven't tested the orbital moments against measurements.", "The remaining notes are on the crystal's structure and ground state.", "r²SCAN puts the magnetic metals Cr, Fe and Co too low in energy beside many of their compounds, so one that has been made can seem unstable, most of all where that element is among its competing phases."], "caution": "The crystal's structure or ground state is in some doubt; see the notes after the results.", "values": {"anisotropy_constant_MJ_per_m3": 0.2, "anisotropy_energy_meV_per_magnetic_atom": 0.099, "easy_axis": "c", "hard_axis": "b", "direction_is_clear_of_the_k_point_error": false, "orbital_moments_μB": {"spins along c": {"Zr": -0.009, "Co": 0.043}, "spins along a": {"Zr": -0.007, "Co": 0.036}}}, "structure": {"cell": {"a": 3.233, "b": 10.943, "c": 8.804}, "sites": [["Hf", "8f", 0, 0.1363, 0.0589], ["Zr", "4c", 0, 0.4263, 0.25], ["Co", "4c", 0, 0.7333, 0.25]], "relaxed_in": "r²SCAN", "starting_structure": "a calculated one from the Alexandria database"}, "ground_state": {"method": "r²SCAN", "program": "dft", "energy_above_hull_meV_per_atom": 68, "magnetic_order": "antiferromagnetic"}, "notes_on_the_results": {"notes": ["In the calculated order, spins are parallel out to 4.70 Å, and opposed in all of the Co–Co pairs at 5.71 Å and in none at 6.47 Å. The real crystal's pattern can be another.", "Spin–orbit coupling is added to the collinear state by second variation. In r²SCAN the spin moments within atomic spheres are Co ±0.87 μB.", "The easiest direction comes out as c. Spins along a cost 0.099 meV per magnetic atom more, and along b, the hardest, 0.187. The barrier between the first two is K = 0.204 MJ/m³, to within about 0.172 from the k-points and how they are summed. K is too near its error, so which direction is easier isn't settled.", "In meV per magnetic atom, the energy along a less that along c is made of −0.067 from spin–orbit coupling in second variation with smearing, +0.168 from removing the smearing and −0.001 from the dipolar fields between the atoms (without a sample's shape). Half the change in each element's spin–orbit energy is Hf −0.175, Zr −0.009, Co +0.115. That splits what two elements cause together equally between them, and would add up to the first part if second order were exact. The shares leave out what removing the smearing adds, so they are at best a rough guide to which element causes the anisotropy.", "Orbital moments are means over a site's atoms, projected on orthogonalised (Löwdin) atomic orbitals, in second variation, and positive where parallel to the atom's spin.", "The dipolar part is summed over the spin density of the run without spin–orbit coupling. It leaves out each atom's field on itself, taking an atom to be all the points that lie nearest to it.", "In its projected form, r²SCAN sees the spin density only along the direction that is being tested, so a tilt of the spins away from that direction has no exchange field.", "The finest k-mesh has 4,374 points. The directions' energies are summed on it by tetrahedra, which have no smearing but converge more slowly with the k-mesh. The density, the spin and orbital moments and the elements' shares have a Gaussian smearing of 0.1 eV. The PAW data and the cutoff, of 561 eV, are the defaults of the DFT code.", "The remaining notes are on the crystal's structure and ground state.", "DFT often gives a metal weak moments that the real one lacks, so this one's may not be real."]}, "run_times": {"this_property": ["r²SCAN single point (16 atoms, 162 k-points, spin-polarised): 33 s on 16 vCPUs (Intel Xeon).", "NumPy and SciPy, dipolar sum over the spin density: 5 s on 16 vCPUs (Intel Xeon).", "r²SCAN single point with force-theorem magnetic anisotropy, continued from the converged state, 2 runs (16 atoms, 162 k-points, spin-polarised): 6.2 min (1,296-point k-mesh for the non-self-consistent bands) and 15 min (4,374-point k-mesh for the non-self-consistent bands) on 16 vCPUs (Intel Xeon).", "Together these used 5.8 vCPU-hours."]}}